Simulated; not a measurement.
{"formula": "PbMnI4", "space_group": "C2/m", "property": "altermagnetism and spin splitting", "method": {"name": "r²SCAN+U+rVV10 (U = 1.7 eV on Mn)", "program": "dft", "known_error": "Its classing of a given order agreed with a second analysis for all 137 antiferromagnets in our tests, so it is as sure as the calculated order and structure."}, "notes": ["These values belong to the calculated collinear order, which may well not be the real one, and another order would have others.", "The values leave out spin–orbit coupling.", "The remaining notes are on the crystal's structure and ground state.", "In our tests on five chlorides and bromides, the gap in r²SCAN with a U was up to 1.5 eV too narrow.", "With spin–orbit coupling a gap in r²SCAN+U+rVV10 is usually too narrow, so it needn't be nearer the real one than the gap without.", "r²SCAN+U+rVV10 can choose the wrong magnetic order, or give one to a crystal that really has none."], "values": {"is_altermagnet": false, "largest_spin_moment_within_a_sphere_μB": 4.65}, "structure": {"cell": {"a": 15.674, "b": 4.316, "c": 7.731, "beta": 118}, "sites": [["Pb", "2a", 0, 0, 0], ["Mn", "2d", 0, 0.5, 0.5], ["I", "4i", 0.1228, 0, 0.7645], ["I", "4i", 0.3712, 0, 0.6772]], "relaxed_in": "r²SCAN+U+rVV10 (U = 1.7 eV on Mn)", "starting_structure": "a calculated one from the Alexandria database"}, "ground_state": {"method": "r²SCAN+U+rVV10", "program": "dft", "energy_above_hull_meV_per_atom": 21, "magnetic_order": "antiferromagnetic"}, "notes_on_the_results": {"notes": ["In the calculated order, spins are parallel out to 4.32 Å, and opposed in all of the Mn–Mn pairs at 7.73 Å and in all at 8.13 Å. The real crystal's pattern can be another.", "It isn't an altermagnet, since a translation takes one spin's atoms to the other's, which makes the two spins' bands the same at every k-point. None of the orders that were searched is one."]}}